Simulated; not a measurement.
{"formula": "ScHf2Co4Si4", "space_group": "Immm", "property": "plasma frequency and Fermi velocity", "method": {"name": "r²SCAN", "program": "The DFT code and BoltzTraP2 26.3.1", "known_error": "In our tests on 28 metals, its plasma frequencies missed the measured ones by 13% in the median and were mostly too high, most of all in the magnets Fe and FeSn, at 1.7 and 2.6 times the measured."}, "notes": ["BoltzTraP2 interpolated the bands from 244 irreducible k-points. The sums over the Fermi surface are at 300 K, without spin–orbit coupling. The plasma frequency is Drude's, unscreened. All electrons are taken to have one mean free path λ, which isn't calculated. Correlations that make electrons heavier are left out.", "These are the figures of the magnetic order that is given, and can change much with that order.", "The remaining notes are on the crystal's structure and ground state.", "r²SCAN puts the magnetic metals Cr, Fe and Co too low in energy beside many of their compounds, so one that has been made can seem unstable, most of all where that element is among its competing phases.", "r²SCAN can give a metal moments that are too large, or that the real one lacks, and can choose the wrong order."], "caution": "The crystal's structure or ground state is in some doubt; see the notes after the results.", "values": {"plasma_frequency_eV": 2.55, "rms_fermi_velocity_1e5_m_per_s": 2.77, "resistivity_times_mean_free_path_1e-16_ohm_m2": 22.9, "lowest_plasma_frequency_eV": 1.92, "highest_plasma_frequency_eV": 3.2, "resistivity_times_mean_free_path_along_best_axis_1e-16_ohm_m2": 16.0, "resistivity_times_mean_free_path_along_worst_axis_1e-16_ohm_m2": 33.9, "spin_polarisation_of_current_percent": 10}, "structure": {"cell": {"a": 3.776, "b": 6.427, "c": 12.529}, "sites": [["Sc", "2a", 0, 0, 0], ["Hf", "4j", 0.5, 0, 0.372], ["Co", "8l", 0, 0.3023, 0.3245], ["Si", "4h", 0, 0.1911, 0.5], ["Si", "4i", 0, 0, 0.2175]], "relaxed_in": "r²SCAN", "starting_structure": "a calculated one from the Open Quantum Materials Database"}, "ground_state": {"method": "r²SCAN", "program": "dft", "energy_above_hull_meV_per_atom": 25, "magnetic_order": "ferromagnetic", "kind_of_order_is_decided_in_this_method": false}, "notes_on_the_results": {"notes": ["The plasma frequency is 3.20 eV along a, 2.37 along b and 1.92 along c, with a root mean square of 2.55.", "The resistivity times λ is 16.0 × 10⁻¹⁶ Ω m² along a, 25.7 along b and 33.9 along c, with a harmonic mean of 22.9.", "The mean plasma frequency is 1.89 eV for the majority spin and 1.71 eV for the minority spin, which add in squares. In these sums the two spins have 0.22 and 0.23 states per eV and atom, with root-mean-square velocities of 2.96 and 2.58 × 10⁵ m/s. With one relaxation time, the current's spin polarisation is 10%, in favour of the majority spin.", "The remaining notes are on the crystal's structure and ground state.", "The magnetic order is undecided, since the lowest states are too close to rank with confidence."]}, "run_times": {"this_property": ["r²SCAN single point with band energies, 3 runs (11 atoms, 768 k-points, spin-polarised): from 27 s (bands at 93 k-points) to 48 s (bands at 320 k-points) on 16 vCPUs, summing to 1.8 min.", "BoltzTraP2, band interpolation and Boltzmann transport, 2 runs (11 atoms, 14 bands): 9 s (93 irreducible k-points) and 9 s (244 irreducible k-points) on 4 vCPUs (Intel Xeon).", "Together these used 30 vCPU-minutes."]}}